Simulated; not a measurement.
{"formula": "CH4N2S", "space_group": "Pmc2_1", "property": "band gap", "method": {"name": "HSE06, without phonons or spin–orbit coupling, but for the values that name the coupling", "program": "dft", "known_error": "In our tests on crystals of molecules or rare-gas atoms, HSE06's gap was 2 to 4.6 eV narrower than our G₀W₀'s and 3.8 narrower than one measured band gap, though 0.3 above one edge of absorption."}, "notes": ["Coordinates of k are in the reciprocal axes of the conventional cell."], "values": {"band_gap_eV": 4.47, "gap_type": "indirect, but nearly direct", "valence_top_at": "zone-boundary point k = (0.5, 0.5, 0)", "conduction_bottom_at": "zone-boundary point k = (0, 0.5, 0)", "least_direct_gap_eV": 4.48, "least_direct_gap_at": "zone-boundary point k = (0, 0.5, 0)", "band_gap_with_spin_orbit_eV": 4.47}, "structure": {"cell": {"a": 8.443, "b": 5.493, "c": 7.223}, "sites": [["C", "2a", 0, 0.023, 0], ["C", "2b", 0.5, 0.3729, 0.1687], ["H", "4c", 0.1335, 0.279, 0.4518], ["H", "4c", 0.2412, -0.0138, 0.998], ["H", "4c", 0.2595, 0.4108, 0.173], ["H", "4c", 0.3667, 0.3669, 0.7961], ["N", "4c", 0.1351, 0.099, 0.482], ["N", "4c", 0.3644, 0.4752, 0.2223], ["S", "2a", 0, 0.3285, 0.0478], ["S", "2b", 0.5, 0.1163, 0.0338]], "relaxed_in": "r²SCAN+rVV10", "starting_structure": "a calculated one from the Materials Project"}, "ground_state": {"method": "r²SCAN+rVV10", "program": "dft", "energy_above_hull_meV_per_atom": 19, "band_gap_eV": 3.66, "magnetic_order": "none"}, "notes_on_the_results": {"notes": ["Spin–orbit coupling doesn't change the gap in r²SCAN on this structure, and so is taken not to change HSE06's."]}, "run_times": {"this_property": ["HSE06 single point with band energies (32 atoms, 16 k-points, bands at 1 k-point): 17 s on 16 vCPUs (AMD EPYC).", "r²SCAN single point (32 atoms, 36 k-points): 8 s on 4 vCPUs (AMD EPYC).", "r²SCAN single point (32 atoms, 120 k-points): 11 s on 16 vCPUs (AMD EPYC).", "r²SCAN single point with band energies, 2 runs (32 atoms, 36 k-points): 7 s (bands at 14 k-points) and 14 s (bands at 57 k-points) on 16 vCPUs (AMD EPYC).", "r²SCAN+SOC single point with band energies (32 atoms, 36 k-points, with a search for the band edges over many further k-points): 62 s on 16 vCPUs (AMD EPYC).", "Together these used 30 vCPU-minutes.", "Of these, the runs added for a study of the band edges with spin–orbit coupling (methods run: r²SCAN, r²SCAN+SOC) used 26 vCPU-minutes.", "A calculation may also rest on runs that weren't added for it."]}}